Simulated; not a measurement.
{"material": "amorphous SiO₂/largely crystalline HfO₂ with an oxide layer of 50% Ce and 50% Po", "family": "dipole layers between amorphous silica and largely crystalline hafnia", "design": {"dopant": "Ce", "codopant": "Po", "share": 50}, "added_cations_1e14_per_cm2": {"Ce": 3.63, "Po": 3.63}, "method": "Learned potentials made this structure. NEP89 quenched the two films, and PET-MAD relaxed them, and then, with every mass set to 25 u, melted the middle of the stack at 5000 K, held it at 3200 K for 4.5 ps, cooled it to 1400 K in 9 ps and then to 100 K, and relaxed it. r²SCAN at 500 eV (PAW, Γ point, dipole correction) then relaxed it for up to 12 steps, towards 0.12 eV/Å. Atoms tagged 0 stayed where the potentials put them, and those tagged 2 moved as one body. The undoped stacks' and crystalline oxides' values were calculated beforehand in the DFT code, with the same PAW files. A threshold shift is the vacuum step of a blank, which is the same stack with a layer of HfO₂, less this stack's.", "check_against_measurements": "This method missed its check: for six elements, differences between mean shifts were 0.32 V off, where 0.25 was allowed and predicting no change gives 0.44. That supports a large change's direction, and not its size. The other quantities are unchecked. No measured shift was compared for Ce. No measured shift was compared for Po.", "limits": "There is no silicon channel, gate metal or fixed charge, and the layer was put at the interface by hand. The potentials have no explicit long-range electrostatics. PET-MAD's energies favour large dipoles more than r²SCAN's do, so it probably exaggerates differences between layers. The slab's free faces can set its gap. The melt's height is fixed by an assumed volume for each oxide, which the added thickness mostly repeats.", "note": "This is one small glass. Its step scatters from glass to glass by 0.6 to 1.2 V, depending on the layer, so only the mean of many is a prediction. A state's shares are as the DFT code divides it among the atoms, and another division would give other shares.", "zero_of_the_shifts": "The blank only adds HfO₂ to HfO₂, which should shift nothing, yet its vacuum step lies 0.26 ± 0.05 V from that of the stack with no layer, for an unknown cause. So the zero of these shifts is unsure by about that much, and those from the blank were mostly more negative than the measured ones.", "threshold_shift_of_all_cells_V": {"mean": -0.741, "standard_error": 0.06, "cells": 122, "mean_from_the_stack_with_no_layer": -0.474}, "r2SCAN": {"vacuum_step_hafnia_less_silica_eV": -1.056, "slab_gap_eV": 1.425, "highest_filled_state_shares": {"Si": 0.0, "O": 0.95, "Hf": 0.05, "Ce": 0.0, "Po": 0.0}, "lowest_empty_state_shares": {"Si": 0.0, "O": 0.03, "Hf": 0.0, "Ce": 0.96, "Po": 0.0}, "threshold_shift_V": -0.544, "largest_force_left_eV_per_angstrom": 0.145, "dopants": {"Ce": {"effective_coordination_number": 4.48, "oxygen_bond_angstrom": 2.207, "share_of_its_oxygens_on_Si": 0.33, "share_of_its_oxygens_on_Hf": 0.61}, "Po": {"effective_coordination_number": 4.34, "oxygen_bond_angstrom": 2.153, "share_of_its_oxygens_on_Si": 0.28, "share_of_its_oxygens_on_Hf": 0.67}}, "Si_O_Si_bridges": 41, "oxygens_on_one_Si": 14, "O_O_bonds": 0}, "structure_from_the_learned_potentials": {"cell_angstrom": [10.5, 10.5, 29.0], "elements": "Si Si Si Si O Si O O O O O O O O Si O Si O O O O Si Si O Si O Si Si O Si O Si O O Si O O Si Si O Si O O O Si O Si O O O O O O O O Si O O O Si O O O O O O Si O O O Si O O O O Hf Hf Hf O O Hf O Hf O Hf O O Hf O O Hf Hf O O Hf Hf O O Hf Hf O O O O Hf O O Hf O Hf O O Hf O O O O O O O Hf O O O O Hf Hf O O O O O Hf Hf O O O O O O O O Hf Hf Ce O Po Po O Po Po Ce O O Ce O O O O O O Ce O O O O O O", "tags": "101101010100101010011001100100000010100100011100110111110010110101011110122222222111122111122121111111221112212121212212111211212211122212122222111111111111111111111111", "positions_angstrom": [[7.113, 10.197, 10.38], [0.029, 0.477, 6.115], [3.602, 0.062, 11.73], [1.404, 0.86, 9.758], [0.359, 4.674, 5.476], [2.004, 2.662, 13.988], [9.82, 3.483, 7.498], [6.297, 2.623, 16.656], [0.684, 6.24, 7.685], [6.685, 9.087, 11.442], [0.181, 1.954, 5.463], [3.672, 9.9, 7.767], [0.112, 7.049, 10.219], [10.15, 7.222, 5.487], [4.593, 3.923, 9.408], [7.643, 7.976, 5.565], [10.401, 5.907, 9.082], [6.54, 6.491, 7.363], [8.519, 3.264, 5.195], [6.0, 10.387, 9.18], [9.623, 0.124, 13.128], [5.299, 6.483, 8.375], [2.772, 0.63, 7.166], [5.61, 2.88, 10.069], [10.0, 3.22, 10.499], [7.267, 3.893, 7.417], [9.726, 9.904, 8.636], [5.945, 2.141, 11.447], [4.418, 3.445, 7.866], [9.18, 8.419, 5.991], [9.658, 9.838, 5.316], [4.358, 3.107, 6.296], [4.987, 6.878, 5.284], [2.139, 1.494, 8.394], [2.799, 4.574, 11.789], [1.559, 10.446, 6.323], [0.568, 10.138, 15.588], [0.732, 6.16, 6.055], [6.57, 6.749, 5.774], [5.159, 7.962, 8.957], [3.713, 6.039, 5.947], [9.44, 8.628, 7.61], [3.912, 6.239, 7.551], [3.897, 9.559, 10.472], [4.645, 9.477, 9.051], [6.504, 3.121, 12.608], [8.556, 4.02, 8.372], [9.779, 0.637, 7.56], [5.148, 9.125, 15.692], [1.926, 5.94, 11.758], [2.232, 6.563, 5.554], [2.226, 0.704, 11.134], [5.411, 5.342, 9.488], [2.693, 1.201, 13.72], [8.527, 3.212, 9.745], [0.577, 6.84, 11.803], [7.074, 5.351, 5.124], [8.817, 5.601, 8.695], [1.924, 3.431, 12.554], [9.993, 3.36, 5.886], [0.304, 4.514, 9.899], [1.047, 7.826, 19.488], [3.708, 4.437, 5.599], [0.685, 9.943, 9.354], [3.584, 1.677, 6.207], [4.162, 4.764, 12.623], [7.146, 3.866, 5.792], [3.221, 4.079, 10.269], [0.79, 8.187, 12.668], [8.563, 9.967, 9.718], [7.293, 3.188, 17.816], [5.812, 2.971, 5.562], [4.386, 1.144, 15.91], [0.741, 6.613, 23.823], [7.744, 6.613, 23.816], [4.244, 10.494, 22.345], [5.993, 2.659, 23.446], [7.743, 10.496, 22.347], [5.993, 4.129, 22.053], [9.496, 6.658, 21.86], [9.492, 2.658, 23.452], [6.455, 6.339, 12.864], [7.26, 9.211, 18.548], [7.599, 4.76, 17.642], [0.544, 4.121, 18.385], [5.994, 6.657, 21.86], [9.494, 4.13, 22.062], [10.132, 8.915, 14.123], [4.332, 5.525, 20.175], [8.28, 8.352, 13.764], [6.476, 0.562, 16.045], [7.744, 5.244, 22.343], [7.739, 3.806, 23.873], [10.106, 3.664, 16.699], [0.744, 5.246, 22.348], [4.98, 7.219, 16.733], [0.146, 2.8, 19.784], [5.011, 5.199, 17.392], [10.286, 1.717, 16.351], [2.401, 1.012, 19.429], [1.682, 2.28, 17.685], [7.643, 9.542, 16.718], [2.49, 1.41, 21.863], [2.492, 9.382, 22.062], [9.525, 1.216, 19.738], [10.081, 0.284, 17.942], [6.244, 7.455, 18.487], [0.741, 10.496, 22.349], [5.995, 1.406, 21.863], [6.13, 5.497, 19.216], [2.49, 6.66, 21.865], [0.72, 0.196, 20.259], [4.243, 5.245, 22.344], [6.409, 3.302, 19.241], [4.245, 6.611, 23.819], [3.879, 9.591, 13.064], [9.492, 9.381, 22.057], [4.244, 3.804, 23.871], [4.135, 0.166, 20.251], [5.994, 9.378, 22.056], [5.656, 1.399, 19.752], [7.638, 0.248, 20.146], [7.894, 5.67, 20.191], [0.743, 1.364, 23.824], [2.356, 4.902, 18.157], [9.682, 6.766, 19.785], [2.493, 2.658, 23.449], [0.529, 2.329, 14.576], [7.742, 9.055, 23.873], [0.74, 9.056, 23.874], [0.755, 5.411, 20.186], [2.957, 3.511, 15.046], [2.593, 6.44, 19.486], [2.492, 7.909, 23.45], [4.244, 9.053, 23.873], [0.743, 3.806, 23.876], [2.333, 10.119, 18.007], [7.743, 1.364, 23.822], [10.01, 7.546, 15.673], [4.242, 1.362, 23.818], [2.493, 4.131, 22.06], [9.493, 1.409, 21.866], [5.994, 7.907, 23.446], [9.492, 7.908, 23.446], [3.708, 3.316, 17.082], [7.229, 1.135, 11.193], [8.819, 5.839, 16.026], [8.084, 5.123, 12.184], [8.011, 4.501, 14.102], [0.632, 9.024, 17.629], [3.259, 10.204, 15.054], [8.478, 1.698, 13.402], [9.558, 3.332, 12.048], [3.961, 2.355, 19.043], [5.438, 4.959, 14.26], [0.229, 1.865, 10.157], [5.95, 0.276, 18.167], [8.482, 2.164, 18.187], [3.425, 7.438, 17.969], [8.466, 1.442, 15.578], [9.922, 5.898, 17.994], [6.325, 8.566, 13.52], [9.053, 8.488, 19.016], [6.683, 0.289, 14.057], [4.676, 1.259, 11.842], [9.836, 6.124, 12.613], [6.886, 6.63, 15.753], [4.373, 6.564, 14.928]]}, "structure_after_r2SCAN": {"cell_angstrom": [10.5, 10.5, 29.0], "elements": "Si Si Si Si O Si O O O O O O O O Si O Si O O O O Si Si O Si O Si Si O Si O Si O O Si O O Si Si O Si O O O Si O Si O O O O O O O O Si O O O Si O O O O O O Si O O O Si O O O O Hf Hf Hf O O Hf O Hf O Hf O O Hf O O Hf Hf O O Hf Hf O O Hf Hf O O O O Hf O O Hf O Hf O O Hf O O O O O O O Hf O O O O Hf Hf O O O O O Hf Hf O O O O O O O O Hf Hf Ce O Po Po O Po Po Ce O O Ce O O O O O O Ce O O O O O O", "tags": "101101010100101010011001100100000010100100011100110111110010110101011110122222222111122111122121111111221112212121212212111211212211122212122222111111111111111111111111", "positions_angstrom": [[7.105, 10.198, 10.345], [0.029, 0.477, 6.115], [3.597, 0.093, 11.706], [1.393, 0.866, 9.742], [0.359, 4.674, 5.476], [1.99, 2.754, 13.804], [9.82, 3.483, 7.498], [6.427, 2.708, 16.51], [0.684, 6.24, 7.685], [6.658, 9.102, 11.408], [0.181, 1.954, 5.463], [3.672, 9.9, 7.767], [0.075, 7.081, 10.19], [10.15, 7.222, 5.487], [4.6, 3.948, 9.376], [7.643, 7.976, 5.565], [10.394, 5.921, 9.068], [6.54, 6.491, 7.363], [8.519, 3.264, 5.195], [6.015, 10.38, 9.129], [9.623, 0.172, 12.997], [5.299, 6.483, 8.375], [2.772, 0.63, 7.166], [5.58, 2.88, 10.042], [10.016, 3.238, 10.481], [7.267, 3.893, 7.417], [9.726, 9.904, 8.636], [5.936, 2.158, 11.413], [4.418, 3.445, 7.866], [9.18, 8.419, 5.991], [9.658, 9.838, 5.316], [4.358, 3.107, 6.296], [4.987, 6.878, 5.284], [2.139, 1.494, 8.394], [2.801, 4.649, 11.654], [1.559, 10.446, 6.323], [0.59, 10.235, 15.454], [0.732, 6.16, 6.055], [6.57, 6.749, 5.774], [5.143, 7.956, 8.967], [3.713, 6.039, 5.947], [9.44, 8.628, 7.61], [3.912, 6.239, 7.551], [3.914, 9.6, 10.453], [4.651, 9.479, 9.034], [6.525, 3.153, 12.546], [8.556, 4.02, 8.372], [9.779, 0.637, 7.56], [5.071, 9.217, 15.619], [1.97, 6.037, 11.675], [2.232, 6.563, 5.554], [2.221, 0.726, 11.112], [5.448, 5.342, 9.482], [2.686, 1.294, 13.633], [8.529, 3.223, 9.749], [0.594, 6.889, 11.755], [7.074, 5.351, 5.124], [8.817, 5.601, 8.695], [1.902, 3.495, 12.361], [9.993, 3.36, 5.886], [0.311, 4.538, 9.889], [0.922, 7.824, 19.305], [3.708, 4.437, 5.599], [0.684, 9.942, 9.352], [3.584, 1.677, 6.207], [4.182, 4.78, 12.463], [7.146, 3.866, 5.792], [3.188, 4.153, 10.14], [0.807, 8.241, 12.606], [8.57, 9.964, 9.724], [7.272, 3.388, 17.714], [5.812, 2.971, 5.562], [4.394, 1.295, 15.771], [0.64, 6.614, 23.61], [7.643, 6.613, 23.603], [4.143, 10.494, 22.132], [5.892, 2.659, 23.233], [7.642, 10.496, 22.134], [5.892, 4.13, 21.84], [9.395, 6.658, 21.647], [9.392, 2.659, 23.239], [6.489, 6.361, 12.751], [7.166, 9.284, 18.395], [7.452, 4.965, 17.44], [0.438, 4.101, 18.185], [5.894, 6.657, 21.647], [9.393, 4.13, 21.848], [10.133, 8.997, 14.022], [4.19, 5.557, 19.955], [8.316, 8.346, 13.672], [6.488, 0.674, 15.928], [7.643, 5.244, 22.13], [7.638, 3.807, 23.66], [9.986, 3.728, 16.462], [0.643, 5.246, 22.135], [4.854, 7.307, 16.558], [0.546, 2.592, 19.56], [4.885, 5.283, 17.152], [10.37, 1.774, 16.108], [2.23, 1.168, 19.323], [1.611, 2.385, 17.274], [7.593, 9.604, 16.577], [2.389, 1.41, 21.65], [2.391, 9.382, 21.849], [9.482, 1.274, 19.574], [9.926, 0.431, 17.754], [6.09, 7.557, 18.31], [0.64, 10.497, 22.135], [5.894, 1.407, 21.65], [6.008, 5.624, 19.06], [2.389, 6.661, 21.652], [0.591, 0.086, 20.046], [4.142, 5.245, 22.131], [6.215, 3.445, 19.009], [4.144, 6.611, 23.605], [3.843, 9.638, 13.042], [9.392, 9.381, 21.844], [4.143, 3.804, 23.658], [4.032, 0.257, 20.054], [5.893, 9.379, 21.843], [5.512, 1.509, 19.569], [7.6, 0.292, 19.937], [7.783, 5.693, 19.994], [0.642, 1.364, 23.61], [2.196, 4.954, 17.91], [9.579, 6.786, 19.588], [2.392, 2.658, 23.235], [0.492, 2.43, 14.329], [7.641, 9.055, 23.66], [0.639, 9.056, 23.661], [0.628, 5.366, 19.974], [2.918, 3.646, 14.844], [2.456, 6.461, 19.273], [2.391, 7.909, 23.237], [4.143, 9.054, 23.659], [0.643, 3.807, 23.663], [2.213, 10.289, 17.856], [7.643, 1.364, 23.609], [10.014, 7.702, 15.653], [4.142, 1.362, 23.604], [2.392, 4.131, 21.846], [9.392, 1.41, 21.653], [5.893, 7.907, 23.233], [9.391, 7.908, 23.233], [3.625, 3.409, 16.905], [7.209, 1.147, 11.141], [8.77, 5.964, 15.89], [8.146, 5.163, 12.15], [8.03, 4.554, 14.053], [0.531, 9.158, 17.546], [3.253, 10.329, 14.989], [8.446, 1.734, 13.305], [9.553, 3.375, 12.017], [3.807, 2.453, 18.881], [5.419, 5.033, 14.128], [0.214, 1.875, 10.136], [5.917, 0.41, 18.003], [8.556, 2.632, 18.36], [3.257, 7.494, 17.753], [8.484, 1.472, 15.477], [9.838, 5.903, 17.82], [6.318, 8.567, 13.494], [8.933, 8.495, 18.813], [6.658, 0.331, 13.958], [4.671, 1.291, 11.836], [9.896, 6.129, 12.592], [6.799, 6.784, 15.571], [4.329, 6.673, 14.714]]}, "run_times": ["melt and quench of 2 cells with the learned potential PET-MAD, 64 runs (168 atoms): 2,161 to 6,933 s each on 4 vCPUs (AMD EPYC, Intel Xeon).", "r²SCAN relaxation, 127 runs (168 atoms): 713 to 6,654 s each on 16 vCPUs (AMD EPYC, Intel Xeon).", "HSE06 single point, 4 runs (168 atoms): 959 to 1,657 s each on 16 vCPUs (AMD EPYC, Intel Xeon).", "r²SCAN relaxation, with no result as it passed its time limit: 21,604 s on 16 vCPUs (Intel Xeon)."]}